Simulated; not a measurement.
{"formula": "Sc3CrO6", "space_group": "R-3", "property": "relaxed structure and ground state", "method": {"name": "r²SCAN+D3", "program": "dft", "in_general": "The crystal is relaxed with density functional theory in a plane-wave PAW code, using r²SCAN+D3, with spin. That is r²SCAN, a meta-GGA functional, with the D3(BJ) correction for dispersion forces. DFT starts from a learned potential's guess (PET-MAD or PET-OMat) where that lies near the starting structure, and from the starting structure too where the guess goes far. A few collinear magnetic orders are tried wherever a moment survives, and the relaxation keeps the starting symmetry unless such an order lowers it. All this is at 0 K, for perfectly ordered crystals, without zero-point energy, spin–orbit coupling or a Hubbard U. D3 adds an attraction between pairs of atoms, whose strength goes by their elements and their numbers of neighbours. It is used with Becke–Johnson damping and without its three-body term. D4 has one, but its pair terms differ too, since they depend on charges and have other fitted numbers. In the binding between layers, chains or molecules, that difference outweighed the triples in about half of 38 crystals that we compared. For some elements the pairs' strength can change abruptly with the number of neighbours, which put steps of up to 75 meV per atom in the energies of their measured crystals as we scaled the cells. Such steps turned up with Cr, Mn, Fe, Co, Ni, Ge, Mo, Tc, Ru, Pd, In, Sn, W, Re, Tl and Pb, though seldom with some of them."}, "notes": ["The dispersion term of r²SCAN+D3 can change abruptly with an atom's number of neighbours. As we scaled measured crystals' cells, this put steps of up to 53 meV per atom in the energies of some with Cr. We didn't check this crystal or its elements' references for such a step. One could make its cell and energy wrong."], "structure": {"cell": {"a": 8.748, "c": 10.179}, "sites": [["Sc", "18f", 0.0429, 0.2675, 0.2046], ["Cr", "3a", 0, 0, 0], ["Cr", "3b", 0, 0, 0.5], ["O", "18f", 0.0244, 0.2082, 0.4007], ["O", "18f", 0.0275, 0.1868, 0.8788]], "relaxed_in": "r²SCAN+D3", "starting_structure": "a calculated one from the Alexandria database", "before_relaxation": {"space_group": "R-3", "cell": {"a": 8.86, "c": 10.345}, "sites": [["Sc", "18f", 0.0423, 0.267, 0.2058], ["Cr", "3a", 0, 0, 0], ["Cr", "3b", 0, 0, 0.5], ["O", "18f", 0.025, 0.2104, 0.4011], ["O", "18f", 0.0273, 0.1868, 0.8772]]}}, "values": {"volume_Å3_per_atom": 11.24, "density_g_per_cm3": 4.18, "formation_energy_eV_per_atom": -3.545, "band_gap_eV": 3.04, "least_direct_gap_eV": 3.06, "magnetic_order": "antiferromagnetic", "net_spin_moment_μB_per_formula_unit": 0.0, "largest_atomic_spin_moment_μB": 2.42}, "notes_on_the_results": {"notes": ["Relaxed Sc₃CrO₆: space group R-3, 20 atoms in the primitive cell, 11.24 Å³ per atom, 4.18 g/cm³", "Neighbours: Sc has 6 O at 2.05 to 2.17 Å. Cr1 has 6 O at 1.96 Å [CrO₆ octahedron, angles 85 to 95°]. Cr2 has 6 O at 2.00 Å [CrO₆ octahedron, angles 83 to 97°]. O1 has 1 Cr at 2.00 Å and 3 Sc (1 at 2.05, 1 at 2.16 and 1 at 2.17 Å). O2 has 1 Cr at 1.96 Å and 3 Sc (1 at 2.09, 1 at 2.10 and 1 at 2.13 Å). The shortest Sc–Cr distance is 3.01 Å and Sc–Sc 3.22 Å.", "Formation energy: −3.545 eV per atom, from hcp Sc (space group P6_3/mmc, ferromagnetic in r²SCAN+D3, unlike the real metal; the moments lower it by about 40 meV per atom), antiferromagnetic bcc Cr (space group Im-3m) and O₂ molecules.", "Magnetism: undecided, since the lowest states are too close to rank with confidence. One has a net moment of 1.5 μB per formula unit, and the results here are for another, which is antiferromagnetic, with no net moment. Spins are opposed in half of the Cr1–Cr2 pairs at 5.09 Å and in half at 5.33 Å. The spins form (001) layers 1.7 Å apart, two up and two down. The moments within atomic spheres, whose radii are about 0.4 of each atom's shortest bond and so grow with it, are Cr1 ±2.36, Cr2 ±2.42 μB.", "This is the lowest state found from eight collinear starts. On the structure relaxed from parallel spins, rougher runs with fewer k-points give the states these energies in meV per Cr, by the share of pairs that are opposed: this order (half of Cr1–Cr2 at 5.09 Å, half at 5.33 Å, all of Cr1–Cr1 at 6.08 Å and all of Cr2–Cr2 at 6.08 Å), −0.7; none of Cr1–Cr2 at 5.09 Å, 2/3 at 5.33 Å, 2/3 of Cr1–Cr1 at 6.08 Å and 2/3 of Cr2–Cr2 at 6.08 Å, −0.4; all of Cr1–Cr2 at 5.09 Å, 1/3 at 5.33 Å, 2/3 of Cr1–Cr1 at 6.08 Å and 2/3 of Cr2–Cr2 at 6.08 Å, −0.3; parallel, 0. With the full k-points, and relaxed only where that promised a gain, this state lies 0.7 meV per Cr below parallel spins. Relaxing this order promised next to no gain, so its structure is the one to which the parallel start relaxed. The gap depends on the order: in r²SCAN+D3 and on the same k-points, the other state, with a net moment of 1.5 μB per formula unit, has a gap that is 0.13 eV narrower. In the rougher runs, an opposed order at −0.7 meV per Cr has a gap in r²SCAN+D3 that is 0.20 eV wider than parallel spins'. The list leaves out further states, from −0.3 up.", "Band gap (r²SCAN+D3): 3.04 eV, indirect. The least direct gap is 3.06 eV. That is in the zone of the magnetic cell, which is twice as large as the crystal's primitive cell and folds its bands."]}, "run_times": {"this_calculation": ["The learned potential PET-OMat, first guess at the structure, which DFT may not use (20 atoms): 12 s on 4 vCPUs (AMD EPYC).", "r²SCAN+D3 single point, 5 runs: from 5 s (20 atoms, 32 k-points, spin-polarised, light settings) to 17 s (20 atoms, 54 k-points, spin-polarised) on 4 vCPUs, summing to 54 s.", "r²SCAN+D3 single point, 10 runs (spin-polarised): from 7 s (20 atoms, 196 k-points) to 1.8 min (80 atoms, 54 k-points) on 16 vCPUs, summing to 4.4 min.", "r²SCAN+D3 relaxation (20 atoms, 54 k-points, spin-polarised, 5 steps): 5 s on 16 vCPUs (AMD EPYC).", "r²SCAN+D3 single point with band energies, 2 runs (40 atoms, 108 k-points, spin-polarised): 54 s (bands at 41 k-points) and 62 s (bands at 43 k-points) on 16 vCPUs (AMD EPYC).", "s-dftd3, D3 dispersion energies at several volumes (20 atoms): 1 s on 4 vCPUs (AMD EPYC).", "Together these used 1.8 vCPU-hours."]}}